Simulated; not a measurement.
{"material": "amorphous In₆₆Mg₁₉Sn₁₅ oxide", "family": "amorphous oxide semiconductors", "design": {"base": "In", "second": "Sn", "second_percent": 15, "third": "Mg", "third_percent": 19, "fourth": null, "fourth_percent": 0}, "nominal_atomic_percent": {"In": 26.61, "Mg": 7.66, "O": 59.68, "Sn": 6.05}, "method": "One cell of this glass, which learned potentials quenched from the melt and DFT then relaxed. One cell's values scatter about the glass's. Springs kept the hot anions from pairing. So fast a quench leaves more disorder than a real glass has, and the composition may really crystallise or unmix. VASP then calculated the cells in r²SCAN+rVV10 at one k-point, without spin. A cell counts as relaxed if no force is over 0.15 eV/Å. A learned potential proposes how the ions follow a strain or a field, and directions in which it slides are pinned. That can leave one cell's modulus a fifth too high. The moduli are Voigt's averages, an upper bound. Neighbours are counted within 1.32 times the cation's usual distance to its three nearest anions, and their means are over the cations. The mean bond length averages each kind of bond's median. The formation energy is from the elements' crystals and molecules, whose runs had their own cutoff and k-meshes, with no correction. The electrons' responses are plain r²SCAN's. The spectrum is of independent electrons on a finer mesh, with the empty bands raised by HSE06's shift. Tauc's line is fitted where α is 30,000 to 200,000 per cm, and no gap is given where it ends well below the cells' lowest transitions. The index is at 633 nm, from ε∞ in a finite field, with that spectrum's dispersion.", "check_against_measurements": {"summary": "Against measurements on dense films and bulk glasses of oxides and oxynitrides, this method's mean error, and its root-mean-square error in a change, were: density 1% low and 5% (45 cases); Young's modulus 18% low and 21% (29 cases); index 1% high and 3% (34 cases); dielectric constant κ 3% low and 37% (76 cases); Tauc gap 13% low and 23% (31 cases, and 1 with no value). Over amorphous materials of all sorts, they were 1% high and 2% for 50 bond lengths, and 1% high and 13% for 53 coordination numbers. No formation energy or thermal conductivity was compared.", "properties": {"density": {"bar": "met", "least_change_taken_as_resolved": "12%"}, "Young's modulus": {"bar": "missed, with an error in a change of 21% (23% among films), against a bar of 11% and 64% for predicting no change", "least_change_taken_as_resolved": "26%"}, "refractive index": {"bar": "missed, with an error in a change of 4.1% among films, against a bar of 3.5% and 19% for predicting no change", "least_change_taken_as_resolved": "7%"}, "dielectric constant κ": {"bar": "missed, with an error in a change of 37% (45% among films), against a bar of 15% and 90% for predicting no change", "least_change_taken_as_resolved": "57%"}, "mean bond length": {"bar": "missed, with an error in a change of 2.7% among films, against a bar of 2% and 22% for predicting no change", "least_change_taken_as_resolved": "4%"}, "mean coordination number": {"bar": "missed, with an error in a change of 13% (15% among films), against a bar of 10% and 69% for predicting no change", "least_change_taken_as_resolved": "17%"}}}, "atoms_in_the_cell": {"In": 28, "Mg": 8, "O": 62, "Sn": 6}, "density_g_per_cm3": 6.294, "youngs_modulus_gpa": 120.827, "mean_coordination": 5.524, "mean_bond_length_angstrom": 2.128, "formation_energy_ev_per_atom": -1.957, "bulk_modulus_gpa": 114.062, "shear_modulus_gpa": 45.648, "failures": [], "structure_from_the_learned_potential": {"cubic_cell_side_angstrom": 11.086, "positions_angstrom": {"In": [[9.372, 0.905, 8.976], [6.41, 0.335, 6.571], [2.874, 4.498, 5.126], [8.385, 2.905, 5.582], [7.975, 0.408, 3.672], [1.214, 6.866, 7.958], [8.522, 3.625, 1.841], [7.81, 6.083, 10.899], [0.466, 2.817, 7.49], [5.151, 3.675, 11.08], [3.149, 3.997, 8.664], [10.576, 5.843, 5.305], [7.215, 9.026, 8.951], [2.267, 7.511, 2.901], [6.47, 5.609, 5.278], [7.987, 8.916, 1.657], [5.435, 6.21, 2.386], [2.784, 4.633, 1.891], [2.819, 1.787, 2.755], [4.927, 9.445, 3.685], [10.638, 0.666, 1.016], [10.331, 8.715, 9.898], [6.893, 0.671, 0.583], [2.315, 10.539, 0.052], [10.342, 4.831, 9.557], [7.147, 3.298, 8.487], [5.123, 8.852, 0.364], [5.162, 6.36, 8.208]], "Mg": [[4.036, 9.155, 8.821], [5.65, 2.765, 3.449], [3.526, 1.693, 6.082], [8.513, 6.346, 7.662], [10.868, 6.496, 1.105], [2.566, 6.762, 10.687], [3.298, 7.381, 5.891], [10.032, 10.925, 6.018]], "O": [[2.843, 8.494, 7.45], [1.176, 1.212, 3.985], [6.86, 7.567, 7.268], [4.544, 5.834, 6.256], [1.672, 6.138, 5.908], [8.889, 1.1, 10.989], [4.291, 8.145, 2.127], [6.307, 2.006, 10.08], [9.619, 5.118, 0.531], [6.263, 4.629, 3.506], [0.247, 10.446, 10.542], [1.678, 6.288, 1.299], [9.524, 10.603, 2.429], [8.148, 5.009, 9.142], [3.505, 5.833, 3.521], [8.234, 10.284, 5.677], [3.615, 2.531, 10.048], [8.994, 10.027, 8.615], [0.099, 0.643, 7.485], [0.097, 6.954, 3.504], [4.237, 3.027, 1.838], [10.327, 2.503, 1.953], [2.524, 0.002, 6.101], [4.931, 1.679, 7.421], [7.411, 4.367, 6.636], [10.851, 3.672, 5.706], [6.07, 7.421, 4.225], [3.094, 8.675, 10.636], [5.75, 9.689, 5.559], [10.45, 5.893, 7.544], [3.603, 11.052, 3.394], [3.918, 2.738, 4.496], [6.905, 4.467, 0.786], [5.338, 4.428, 8.956], [9.927, 8.207, 1.16], [8.59, 6.669, 5.634], [1.259, 9.412, 2.503], [2.873, 10.907, 9.001], [5.653, 10.414, 8.433], [5.444, 7.898, 9.55], [0.277, 8.798, 7.992], [6.575, 10.303, 2.547], [6.714, 7.318, 1.109], [0.43, 6.826, 10.064], [1.545, 3.804, 3.373], [6.727, 1.684, 4.86], [1.118, 4.01, 9.111], [7.913, 1.598, 7.44], [4.174, 5.532, 0.567], [2.483, 3.187, 6.837], [2.986, 8.654, 4.513], [7.079, 9.756, 11.018], [9.212, 4.048, 3.834], [3.06, 6.106, 8.849], [9.598, 1.389, 4.784], [1.67, 1.04, 1.149], [4.624, 11.024, 0.047], [8.613, 7.518, 9.565], [7.194, 1.945, 2.221], [8.568, 8.448, 3.627], [0.094, 9.708, 4.972], [9.806, 2.92, 8.683]], "Sn": [[1.891, 10.399, 4.286], [10.912, 2.738, 3.851], [1.58, 10.219, 7.61], [4.657, 0.959, 9.298], [7.463, 8.428, 5.374], [10.48, 8.867, 3.19]]}}, "structure_relaxed_by_dft": {"cubic_cell_side_angstrom": 11.05, "positions_angstrom": {"In": [[9.371, 0.882, 8.968], [6.389, 0.336, 6.551], [2.868, 4.491, 5.095], [8.383, 2.89, 5.617], [7.963, 0.423, 3.663], [1.205, 6.856, 7.862], [8.436, 3.672, 1.918], [7.798, 6.099, 10.879], [0.457, 2.821, 7.517], [5.133, 3.677, 11.037], [3.146, 3.985, 8.647], [10.521, 5.778, 5.262], [7.209, 9.003, 8.894], [2.291, 7.497, 2.839], [6.46, 5.58, 5.274], [7.985, 8.916, 1.622], [5.439, 6.155, 2.357], [2.742, 4.617, 1.852], [2.821, 1.776, 2.721], [4.923, 9.406, 3.658], [10.604, 0.696, 1.01], [10.334, 8.653, 9.866], [6.856, 0.67, 0.595], [2.3, 10.499, 0.055], [10.346, 4.852, 9.576], [7.178, 3.29, 8.503], [5.112, 8.811, 0.348], [5.142, 6.334, 8.174]], "Mg": [[4.022, 9.12, 8.782], [5.628, 2.749, 3.451], [3.514, 1.708, 6.076], [8.492, 6.284, 7.621], [10.743, 6.397, 1.453], [2.488, 6.73, 10.612], [3.307, 7.356, 5.85], [9.97, 10.836, 6.09]], "O": [[2.84, 8.475, 7.399], [1.175, 1.189, 3.929], [6.83, 7.513, 7.228], [4.524, 5.789, 6.214], [1.661, 6.133, 5.828], [8.85, 1.055, 10.961], [4.278, 8.113, 2.102], [6.297, 2.008, 10.061], [9.567, 5.11, 0.608], [6.304, 4.591, 3.501], [0.232, 10.419, 10.488], [1.608, 6.265, 1.275], [9.5, 10.577, 2.416], [8.157, 5.006, 9.157], [3.51, 5.798, 3.468], [8.194, 10.25, 5.621], [3.603, 2.516, 10.025], [8.971, 10.0, 8.477], [0.111, 0.658, 7.486], [0.062, 6.919, 3.471], [4.232, 3.035, 1.831], [10.221, 2.494, 1.989], [2.526, 0.015, 6.073], [4.921, 1.693, 7.402], [7.434, 4.386, 6.658], [10.834, 3.622, 5.713], [6.038, 7.381, 4.198], [3.071, 8.638, 10.589], [5.715, 9.65, 5.545], [10.427, 5.819, 7.486], [3.603, 11.011, 3.36], [3.895, 2.726, 4.474], [6.834, 4.527, 0.831], [5.351, 4.414, 8.931], [9.912, 8.157, 1.153], [8.573, 6.658, 5.606], [1.256, 9.393, 2.481], [2.867, 10.877, 8.977], [5.631, 10.38, 8.4], [5.439, 7.873, 9.508], [0.258, 8.786, 7.915], [6.56, 10.286, 2.527], [6.696, 7.32, 1.115], [0.465, 6.796, 9.927], [1.512, 3.812, 3.358], [6.71, 1.696, 4.863], [1.132, 3.946, 9.181], [7.897, 1.59, 7.428], [4.121, 5.525, 0.526], [2.464, 3.2, 6.821], [2.978, 8.62, 4.477], [7.07, 9.732, 10.951], [9.218, 4.104, 3.877], [3.052, 6.086, 8.776], [9.579, 1.366, 4.799], [1.66, 1.068, 1.107], [4.616, 10.984, 0.057], [8.603, 7.508, 9.52], [7.158, 1.959, 2.227], [8.536, 8.405, 3.593], [0.09, 9.679, 4.964], [9.758, 2.918, 8.707]], "Sn": [[1.896, 10.362, 4.271], [10.884, 2.708, 3.859], [1.582, 10.198, 7.582], [4.647, 0.96, 9.271], [7.436, 8.393, 5.337], [10.444, 8.862, 3.187]]}}, "run_times": ["melt and quench on the learned potential PET-MAD-S 1.6 (with VASP's single points, to correct its pressure), 6 runs (97 to 104 atoms): 3,124 to 6,714 s each on 16 vCPUs (AMD EPYC, Intel Xeon).", "r²SCAN+rVV10 relaxation in VASP, 6 runs (97 to 104 atoms): 372 to 2,052 s each on 16 vCPUs (AMD EPYC, Intel Xeon).", "r²SCAN response to a field in VASP, 4 runs (97 to 99 atoms): 1,275 to 2,802 s each on 16 vCPUs (AMD EPYC, Intel Xeon).", "r²SCAN+rVV10 force constants in VASP, 4 runs (97 to 99 atoms): 704 to 1,251 s each on 16 vCPUs (AMD EPYC, Intel Xeon).", "r²SCAN+rVV10 elastic constants in VASP, 6 runs (97 to 104 atoms): 1,161 to 2,991 s each on 16 vCPUs (AMD EPYC, Intel Xeon).", "HSE06 levels in VASP, 4 runs (97 to 99 atoms): 221 to 411 s each on 16 vCPUs (AMD EPYC).", "r²SCAN optical spectrum in VASP, 4 runs (97 to 99 atoms): 1,832 to 2,255 s each on 16 vCPUs (AMD EPYC)."]}